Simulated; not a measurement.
{"fragment": "SiHN(CH3)2", "formula": "SiC2H7N", "face": "W(110)", "about": "Part of a network of reactions for the thermal atomic layer deposition of W on itself. The slab was cut from the crystal at rev-vdW-DF2's lattice (a = 3.172 Å), and is 6.7 Å thick, with its lowest 50% of atoms held. In rev-vdW-DF2's tests of this slab with Cl, CO and an adatom, a finer k-mesh than the energies' moved an energy of adsorption by up to 0.04 eV (2.1%), a wider cell (where the site was the same) by 0.010 eV (0.5%), and more held layers by 0.02 eV (0.8%), where the percentages are of those energies' mean size.", "method": "Plane-wave PAW DFT. rev-vdW-DF2 made the structures and vibrations, from starts that learned potentials proposed, and r²SCAN+rVV10, optB88-vdW and RPBE are single points on those structures. optB88-vdW is close kin to rev-vdW-DF2, so their agreement shows little, and RPBE has no dispersion, so it binds large fragments too weakly. A star marks what is adsorbed. Each fragment is alone in its cell on a clean face, where a film that grows is crowded and rough. Energies are electronic, with no zero-point energy unless they say so. The slab is W64, with its lowest 32 atoms held, in a cell of 1.14 nm² by 25 Å, with a dipole correction. Its k-mesh is 3×3 for structures and 3×3 for energies, which are extrapolated from a Gaussian smearing of 0.2 eV. Each energy had a search for lower electronic states. rev-vdW-DF2's also tested for a magnet, and the other methods have spin only where it found one. Free molecules and solids were relaxed in rev-vdW-DF2 too, in cells and meshes of their own, and each method has one cutoff for them and the slab. Atoms count as bonded within 1.22 times the sum of their covalent radii plus 0.1 Å, and hollows of different stacking aren't told apart. Wavenumbers are with the slab held still, so by the reduced mass the stretch of a bond to one of its atoms is too low, by up to about half where that atom is much the lighter.", "search": "The learned potential PET-MAD relaxed 112 starts, which were made by docking it at random sites. It then tried 64 changes to the lowest. Another learned potential relaxed 144 more starts. DFT relaxed 5 of the proposed structures.", "known_errors": ["Against 9 binding energies of H, O and small molecules on Ru, Rh and Ir, derived from measurements, the mean absolute error was 0.33 eV (29% of the mean size) in rev-vdW-DF2, 0.49 (43%) in r²SCAN+rVV10, 0.33 (29%) in optB88-vdW and 0.29 (25%) in RPBE. In rev-vdW-DF2, all of them were too strong. RPBE's error is mostly that of NH₃ and two alkanes, which it binds too weakly or not at all. In rev-vdW-DF2, 7 differences between them of over 0.2 eV (0.61 on average) were 25% off, and 100% had the right sign. So rev-vdW-DF2 missed our pass mark (0.2 eV and 25%, with differences under 50% off and 85% right in sign). Trends between faces are barely tested. No measured case had a halogen, a precursor or a large ligand, or was on Mo or a compound.", "A random 75 early fragments were searched again, about three times as hard and from another seed. In rev-vdW-DF2 that found a state over 0.1 eV lower (3% of a mean formation energy) in 6 of them, by at most 0.8 eV. The larger ones among them had had about 50 to 65 starts on PET-MAD, where later ones have 112."], "first_starts_that_became_something_else_on_PET-MAD": {"SiN(CH3)2* + H*": 11}, "formation_energy_eV": {"reaction": "2 CH4(g) + NH3(g) + SiH4(g) → SiHN(CH3)2* + 4 H2(g)", "rev-vdW-DF2": -0.78, "r²SCAN+rVV10": -0.83, "optB88-vdW": -0.67, "RPBE": 0.81, "range": "1.64 eV, 212% of their mean size (0.16 eV without RPBE)", "signs": "differ, but only by RPBE's"}, "in_rev-vdW-DF2": {"bonded": "N to 1 W; Si to 3 W; H to 1 W", "bonds_to_the_slab_Å": {"N5–W(s)": [2.29], "Si10–W(s)": [2.45, 2.58, 2.7], "H11–W(s)": [1.91]}, "own_bonds_Å": {"C1–N5": 1.48, "N5–C6": 1.48, "N5–Si10": 1.85, "Si10–H11": 1.67}, "bader_charge_e": -0.44, "bader_charges_e": {"C1": 0.29, "N5": -1.36, "C6": 0.29, "Si10": 0.81}, "work_function_eV": {"clean": 5.02, "with_it": 4.25}, "d_band_centre_of_the_bonded_atoms_when_clean_eV": 0.0, "largest_move_of_a_slab_atom_Å": 0.12, "wavenumbers_cm-1": "76 123 159 190 231 262 272 287 333 372 436 567 631 897 1001 1058 1074 1103 1124 1196 1347 1372 1398 1404 1418 1432 1437 2888 2889 2957 2961 2975 2980", "poses_and_their_eV_above_it_on_the_structures_mesh": [["N to 1 W; Si to 3 W; H to 1 W", 0.0], ["Si to 4 W; H to 1 W", 0.02], ["N to 1 W; Si to 3 W; H to 1 W", 0.05], ["Si to 4 W; H to 1 W", 0.13]], "structure_Å": "C1 0.00 0.00 3.08; H2 -0.30 -1.06 3.04; H3 -0.78 0.61 2.59; H4 0.08 0.31 4.14; N5 1.30 0.16 2.39; C6 2.32 -0.62 3.12; H7 3.32 -0.42 2.72; H8 2.30 -0.36 4.20; H9 2.11 -1.70 3.01; Si10 1.83 1.88 1.96; H11 0.30 2.55 1.96; W(s) 1.25 0.00 0.11; W(s) 0.27 2.65 0.05; W(s) 3.13 2.64 0.03"}, "run_times": ["a search for a fragment's poses with the learned potential PET-MAD (75 atoms): 292 s on 16 vCPUs (Intel Xeon).", "relaxations with a learned potential, and not DFT (75 atoms): 30 s on one shared H100.", "rev-vdW-DF2 relaxation of a slab, 6 runs (64 to 75 atoms): 78 to 429 s each on 16 vCPUs (AMD EPYC, Intel Xeon).", "rev-vdW-DF2 single point on a slab, with a search for lower electronic states, 4 runs (64 to 75 atoms): 122 to 322 s each on 16 vCPUs (AMD EPYC, Intel Xeon).", "r²SCAN+rVV10 single point on a slab, with a search for lower electronic states, 2 runs (64 to 75 atoms): 135 to 151 s each on 16 vCPUs (AMD EPYC).", "optB88-vdW single point on a slab, with a search for lower electronic states, 2 runs (64 to 75 atoms): 45 to 62 s each on 16 vCPUs (AMD EPYC).", "RPBE single point on a slab, with a search for lower electronic states, 2 runs (64 to 75 atoms): 29 to 57 s each on 16 vCPUs (AMD EPYC).", "rev-vdW-DF2 force constants of an adsorbate by finite differences in the DFT code, 2 runs (75 atoms): 1,075 to 2,270 s each on 16 vCPUs (AMD EPYC, Intel Xeon)."]}